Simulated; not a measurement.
{"material": "amorphous Zn₅₃Ga₃₈Hf₉ oxide", "nominal_atomic_percent": {"Ga": 16.67, "Hf": 3.95, "O": 56.14, "Zn": 23.25}, "how_its_cells_were_made": "The learned potential PET-MAD-S 1.6 cooled 6 melts of about 99 atoms (starting temperature 2900 to 3200 K) at 64 to 71 K/ps, with its pressure corrected to DFT's, to 45% of their starting temperature, and then to 300 K in a few ps. VASP, in r²SCAN+rVV10 without spin, then relaxed each glass's atoms and volume at 0 K. Springs kept the hot anions from pairing. So fast a quench leaves more disorder than a real glass has, and the composition may really crystallise or unmix.", "cell": "Number 1 of 6. One cell's values scatter about the glass's.", "atoms_in_the_cell": {"Ga": 16, "Hf": 4, "O": 55, "Zn": 23}, "structure": {"method": "A learned potential's quench, last relaxed in r²SCAN+rVV10 by our DFT code.", "cubic_cell_side_angstrom": 10.606, "positions_angstrom": {"Ga": [[4.75, 2.46, 8.19], [10.45, 7.92, 0.34], [8.89, 1.16, 7.96], [3.3, 10.54, 3.63], [8.24, 8.86, 4.09], [2.51, 9.18, 9.83], [5.45, 6.14, 1.84], [3.91, 0.02, 6.89], [7.73, 1.26, 4.91], [5.43, 7.65, 9.57], [5.77, 5.16, 7.82], [8.12, 9.55, 10.34], [0.2, 0.52, 10.5], [1.45, 4.71, 8.28], [3.46, 1.3, 0.75], [0.36, 7.32, 7.94]], "Hf": [[10.35, 3.35, 5.55], [5.22, 4.28, 4.75], [5.24, 7.65, 4.75], [10.16, 5.55, 2.99]], "O": [[2.06, 0.21, 0.03], [0.95, 1.64, 6.06], [7.37, 10.47, 3.67], [1.24, 3.15, 9.18], [6.61, 8.87, 8.73], [3.01, 9.53, 8.1], [3.68, 8.74, 3.55], [7.1, 2.24, 1.41], [10.51, 1.97, 0.98], [9.81, 9.79, 0.77], [1.51, 0.37, 3.25], [10.08, 9.43, 4.24], [2.58, 5.9, 9.04], [8.8, 7.9, 9.83], [1.13, 6.61, 3.95], [10.45, 5.64, 8.52], [9.21, 2.87, 7.3], [6.55, 9.79, 0.69], [6.33, 5.91, 5.15], [1.64, 7.31, 6.59], [6.23, 6.48, 0.19], [3.18, 1.8, 7.52], [1.16, 5.08, 1.48], [3.93, 6.14, 4.93], [4.68, 8.97, 6.2], [4.93, 6.77, 8.03], [7.96, 0.63, 9.48], [2.59, 2.69, 1.5], [6.58, 2.67, 4.58], [9.39, 1.89, 4.44], [3.66, 0.73, 5.19], [10.51, 0.54, 8.69], [8.86, 4.23, 2.32], [9.62, 6.63, 1.3], [4.74, 1.59, 10.09], [0.69, 3.73, 3.73], [5.06, 3.81, 6.73], [5.91, 7.67, 2.8], [5.72, 4.57, 2.7], [1.39, 8.29, 1.42], [8.1, 0.35, 6.49], [7.53, 5.73, 7.66], [4.06, 8.44, 10.56], [4.37, 0.34, 2.1], [0.92, 8.25, 9.45], [1.49, 4.24, 6.48], [5.4, 3.92, 9.18], [9.57, 7.84, 6.85], [8.15, 4.17, 10.15], [9.52, 5.06, 5.09], [3.58, 6.06, 1.81], [8.94, 7.17, 3.83], [3.42, 3.59, 4.26], [5.53, 0.75, 7.63], [7.13, 8.36, 5.49]], "Zn": [[0.04, 7.72, 5.17], [2.45, 6.03, 0.26], [1.35, 1.6, 8.01], [8.88, 4.47, 8.37], [5.96, 0.18, 9.52], [1.13, 3.53, 0.37], [0.12, 0.44, 4.93], [2.48, 7.4, 2.8], [6.58, 9.7, 6.85], [8.05, 7.6, 8.02], [2.69, 4.36, 2.67], [0.96, 2.15, 2.7], [8.91, 2.96, 0.84], [3.39, 7.71, 7.3], [6.33, 3.2, 10.6], [0.42, 9.53, 2.52], [2.13, 5.71, 5.41], [8.14, 6.3, 5.59], [2.74, 2.47, 5.64], [6.51, 0.57, 2.08], [8.17, 6.02, 0.21], [4.92, 8.98, 1.69], [7.31, 3.46, 2.98]]}}, "density": {"method": "The volume that VASP's r²SCAN+rVV10 gave after the learned potential's quench.", "known_error": "It was 4% from the measured density (root mean square) in 45 oxide glasses and dense films.", "g_per_cm3": 5.86}, "thermal_conductivity": {"method": "Calculated by the harmonic theory of Allen and Feldman, in r²SCAN+rVV10 without spin, by our plane-wave PAW DFT code. That relaxed the cell's atoms again at its volume, to 0.003 eV/Å, and found its force constants by perturbation theory, at 500 eV and Γ. They were interpolated to 4×4×4 wavevectors, with the long-ranged forces of the Born charges. A mode's diffusivity sums its couplings to the others by the heat flux, and we gave that sum's delta function a Gaussian's standard deviation of 1 meV, which is four spacings of the lower half of the modes. The modes have Bose–Einstein statistics, and the structure is frozen at every temperature. Anharmonicity, the long free paths of sound waves, any electrons' heat and a film's interfaces are left out.", "known_error": "It usually reads low, and it failed its check on films. For about 55 bulk oxide glasses at room temperature, it gave a median 0.8 of the measured value, and 0.65 to 1.1 for eight in ten. About a quarter of those were measured as diffusivities, which we multiplied by our own heat capacities. For 19 oxide and nitride films the median was 0.8 too, but that range was 0.5 to 1.6, and it predicted the changes between one laboratory's films no better than assuming none. In–Zn and In–Ga–Zn oxides read 0.45 to 0.75, and no oxide of Hf or Zr could be checked. Other temperatures are nearly unchecked, and the cold values can be much lower still, as Si₃N₄'s was at 100 K.", "at_300_k_w_per_m_k": 0.792, "along_x_y_and_z_at_300_k_w_per_m_k": [0.781, 0.788, 0.807], "by_temperature_w_per_m_k": {"100 K": 0.461, "150 K": 0.597, "200 K": 0.687, "250 K": 0.749, "300 K": 0.792, "400 K": 0.845, "500 K": 0.873, "600 K": 0.891}}, "dielectric_response": {"method": "Perturbation theory in r²SCAN+rVV10 by our DFT code, on a shifted 2×2×2 mesh, with the ions' part from the harmonic modes at Γ. One soft mode can dominate that part in a cell.", "known_error": "These weren't themselves checked against measurements. In 356 oxide cells both constants were a median 2% above those of a method in VASP, whose static constant erred by about 25% against measured oxides. That one was 1.6 to 1.8 times too high for five of nine films with much La or Zr, and only 0.4 to 0.6 of the four highest measured constants, those of Nb₂O₅, SrTa₂O₆, LaLuO₃ and a bismuth borate.", "electronic_dielectric_constant": 3.86, "static_dielectric_constant": 13.0, "mean_born_charges_e": {"Ga": 2.9, "Hf": 4.8, "O": -2.08, "Zn": 2.12}}, "run_times": ["r²SCAN+rVV10 relaxation, perturbation theory with a field and Allen–Feldman sums in our DFT code (98 atoms): 579 s on 16 vCPUs (AMD EPYC)."]}